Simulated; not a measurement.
{"formula": "Ba2Pt2Ge", "space_group": "C2/c", "property": "optical response and colour of a metal", "method": {"name": "r²SCAN", "program": "dft", "known_error": "In our tests on 21 metals, its reflectance near 633 nm missed the measured one by 4 percentage points in the median, but by 19 to 28 in copper, TiN and AuAl₂, and in an earlier test by 38 in VN."}, "notes": ["The spectrum is that of independent particles, without local fields or spin–orbit coupling. The free electrons' damping isn't calculated, but taken as 0.1 eV. The transitions between bands are smeared by 0.1 eV, and their lifetimes, which would smooth peaks and dips, are left out.", "A reflectance is a flat surface's at normal incidence, and the colour is that of its mirror reflection in daylight. They and ε are means over polarisations. The film is free-standing and has that mean ε, and the sunlight is AM1.5G. The sphere is far smaller than the wavelength, and a value for a range is a mean over photon energy.", "The lowest plasmon is taken as the first energy at which ε₁ rises through zero with an ε₂ under 2, or under 5 if that zero is sharp. The strongest peak of energy loss can lie far higher. Over 8 eV ε₁ often grazes zero, so the plasmon can be many eV wide, and another zero could have counted. Its energy hasn't been tested against measurement."], "values": {"unscreened_plasma_energy_of_free_electrons_eV": 2.11, "least_unscreened_plasma_energy_over_polarisations_eV": 1.48, "polarisation_of_plasmon_and_onset": "in the direction in which the crystal conducts best", "lowest_plasmon_eV": 10.95, "interband_onset_eV": null, "reflectance_percent": {"450 nm": 43, "550 nm": 51, "633 nm": 51, "650 nm": 51}, "permittivity_at_633_nm": {"ε1": 1.9, "ε2": 15}, "interband_ε2": {"0.5 eV": 41, "0.75 eV": 28, "1 eV": 23, "1.25 eV": 27, "1.5 eV": 22, "2 eV": 14, "3 eV": 8.7, "5 eV": 6.8}, "colour_CIELAB": {"L*": 76, "a*": -2, "b*": 7, "C*": 8}, "sunlight_absorbed_by_an_opaque_piece_percent": 50, "daylight_through_a_10_nm_film_percent": 31, "width_of_hyperbolic_range_eV": 0.0, "absorption_of_a_small_sphere_in_water_um2_per_um3": {"400 to 700 nm": 19, "700 to 1350 nm": 4.7}, "mean_interband_ε2_from_800_to_2500_nm": 27}, "structure": {"cell": {"a": 10.076, "b": 6.209, "c": 8.414, "beta": 101.97}, "sites": [["Ba", "8f", 0.1517, 0.1262, 0.1495], ["Pt", "8f", 0.1236, 0.3746, 0.5005], ["Ge", "4e", 0, 0.598, 0.25]], "relaxed_in": "r²SCAN", "starting_structure": "a calculated one from the Alexandria database"}, "ground_state": {"method": "r²SCAN", "program": "dft", "energy_above_hull_meV_per_atom": 136, "magnetic_order": "none"}, "notes_on_the_results": {"notes": ["The free electrons' plasma energy is 2.11 eV (2.8 at 8° from c, 1.8 nearly perpendicular to the bc plane and 1.5 along b). The plasmon is given for light polarised in the direction in which the crystal conducts best. That polarisation's ε₁ first rises through zero at 0.82 eV, but with an ε₂ of 38 that is too damped to count as a plasmon. The lowest zero that is sharp, or has little loss, is the plasmon at 10.95 eV.", "Up to 8 eV, the mean ε₂ of the transitions between bands has a local peak of 10 at 4.3 eV. For light polarised in the direction in which the crystal conducts best, the ε₂ of the transitions between bands is already over 1 at 0.3 eV, the lowest energy that is looked at, so no onset is given. A clear window, in which it stays under 1 just above the plasmon, is looked for only where the plasmon lies under 5 eV.", "At 633 nm, by axis, ε is −10 + 14i at 13° from c, 7.0 + 15i along b and 9.1 + 15i at 24° from a. Depending on the polarisation, the reflectance runs from 43 to 65%, a contrast of 22 points.", "The absorption of a small sphere of it in water has no strong, clear peak between 0.5 and 5 eV, but rises to 71 μm² per μm³ by 5 eV. The sphere's plasmon needs ε₁ near −3.5 and a small ε₂.", "From 1.21 eV to 3.83 eV, ε₁ is negative for one polarisation and positive for another, and that is the widest of several such stretches. But to count as hyperbolic it has to be larger in size than ε₂ in both, and no such range is 0.05 eV wide. Within that stretch it comes nearest at 1.64 eV, where ε is −19 + 23i at 9° from c and 9.6 + 13i along b."]}, "run_times": {"this_property": ["r²SCAN single point with independent-particle optics (10 atoms, 240 k-points, 183 bands, k·p interpolation between the k-points): 2.3 min on 16 vCPUs (Intel Xeon)."]}}